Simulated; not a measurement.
{"formula": "ZrAgZn", "space_group": "P6_3/mmc", "property": "electric field gradients and quadrupole couplings", "method": {"name": "r²SCAN", "program": "dft", "known_error": "In our tests on 74 crystals, 83 quadrupole couplings of various elements lay typically 10% from the measured ones, and within 25% four times in five, though small ones can be far off."}, "notes": ["The gradients are for atoms at rest. Vzz is the tensor's principal value of largest size. A coupling is the size of eQVzz/h, for the isotope's tabulated quadrupole moment Q (Stone, IAEA, INDC(NDS)-0833, 2021)."], "caution": "Some of these results are doubtful; see the notes after them.", "structure": {"cell": {"a": 4.622, "c": 5.715}, "sites": [["Zr", "2a", 0, 0, 0], ["Ag", "2c", "1/3", "2/3", 0.25], ["Zn", "2d", "1/3", "2/3", 0.75]], "relaxed_in": "r²SCAN", "starting_structure": "a calculated one from the Alexandria database"}, "values": {"sites": {"Zr": {"Vzz_1e21_V_per_m2": 2.62, "asymmetry": 0.0, "isotope": "91Zr", "quadrupole_coupling_size_MHz": 11.1, "highest_NQR_line_MHz": 3.34}, "Ag": {"Vzz_1e21_V_per_m2": 8.58, "asymmetry": 0.0}, "Zn": {"Vzz_1e21_V_per_m2": 5.25, "asymmetry": 0.0, "Vzz_axis": "along c (towards a neighbouring Ag)", "isotope": "67Zn", "quadrupole_coupling_size_MHz": 15.5, "highest_NQR_line_MHz": 4.65}}}, "ground_state": {"method": "r²SCAN", "program": "dft", "energy_above_hull_meV_per_atom": 41, "magnetic_order": "none"}, "notes_on_the_results": {"notes": ["At Zr and Ag, a coarser mesh of k-points may change the gradient by up to a quarter, or by 0.04 × 10²¹ V/m² where it is small."]}, "run_times": {"this_property": ["r²SCAN single point with electric field gradients, 2 runs (6 atoms): 14 s (2,156 k-points) and 28 s (4,200 k-points) on 4 vCPUs (AMD EPYC)."]}}